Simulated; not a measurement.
{"formula": "Ba4GeSb4", "space_group": "P4_2/nmc", "property": "Mössbauer parameters", "of": {"nucleus": "121Sb"}, "method": {"name": "r²SCAN+rVV10", "program": "dft", "known_error": "In our tests its isomer shifts missed 16 measured ones by 0.5 mm/s on average, and its quadrupole couplings missed 83 measured ones of various elements, three of them Sb's, by 10% in the median."}, "notes": ["The parameters are for atoms at rest. Velocities are for the γ ray of 37.13 keV. The coupling is eQVzz, for the ground level's tabulated quadrupole moment Q of −543 mb (Stone, IAEA, INDC(NDS)-0833, 2021).", "The isomer shift is against InSb, from the density at the nucleus by a straight line that is fitted to the measured shifts of 16 sites. In our tests that line put InSb itself at +0.47 mm/s, and not at zero. How well it ranks similar crystals hasn't been tested.", "Spin–orbit coupling is left out, which can move the gradients at and beside Sb. In our tests it moved some heavy elements' by next to nothing, and Bi's in Bi₂Se₃ by over half."], "caution": "The crystal's structure or ground state is in some doubt; see the notes after the results.", "structure": {"origin_choice": 2, "cell": {"a": 9.939, "c": 7.187}, "sites": [["Ba", "8g", 0.25, 0.0134, 0.5552], ["Ge", "2a", 0.75, 0.25, 0.75], ["Sb", "8g", 0.25, 0.521, 0.0465]], "relaxed_in": "r²SCAN+rVV10", "starting_structure": "a calculated one from the Alexandria database"}, "values": {"sites": {"Sb": {"isomer_shift_mm_per_s": 0.54, "quadrupole_coupling_mm_per_s": -18.02, "Vzz_1e21_V_per_m2": 41.1, "asymmetry": 0.23, "Vzz_axis": "towards a neighbouring Ge"}}}, "ground_state": {"method": "r²SCAN+rVV10", "program": "dft", "energy_above_hull_meV_per_atom": 31, "magnetic_order": "none"}, "notes_on_the_results": {"notes": ["By Löwdin's projections, Sb's valence shell holds 1.56 s and 3.81 p electrons, of which the p orbital along the axis of Vzz holds 0.95 electrons, and the two across it 1.43 each on average. These counts move charge from anions to cations, so they compare only between sites with like neighbours, and to about 0.03 electron. In our tests such counts followed large changes of a gradient, but not always those of about 10%. In a few test crystals an s electron was worth about −19 mm/s of shift, and a p electron +1.", "The remaining notes are on the crystal's structure and ground state.", "In r²SCAN+rVV10, a gap as narrow as this crystal's is often half the real one, or less.", "Spin–orbit coupling takes the ground state's density of states at the Fermi level from 0.00 to 0.05 per eV per atom."]}, "run_times": {"this_property": ["r²SCAN+rVV10 single point with electric field gradients, 2 runs (18 atoms): 23 s (300 k-points) and 25 s (175 k-points) on 16 vCPUs (Intel Xeon).", "r²SCAN+rVV10 single point (18 atoms, 175 k-points): 26 s on 16 vCPUs (Intel Xeon).", "Together these used 20 vCPU-minutes."]}}